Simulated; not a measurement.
{"step": "Al(C2H5)3* → Al(C2H5)2* + C2H5*", "covered_by": "iPr-amd*, 1 in the cell, or 0.6 a nm²", "abbreviations": {"iPr-amd": "N,N'-diisopropylacetamidinate, C8H17N2"}, "face": "NiAl(110)", "about": "Part of a network of reactions for the thermal atomic layer deposition of NiAl on itself. The slab was cut from the crystal at rev-vdW-DF2's lattice (a = 2.881 Å), and is 6.2 Å thick, with its lowest 50% of atoms held and Al and Ni outermost. In rev-vdW-DF2 it had the lowest surface energy of 8 endings of 5 low-index faces that aren't polar, each in its smallest cell, at chemical potentials midway between those of the film's equilibria with its two neighbouring solids. In rev-vdW-DF2's tests of this slab with Cl, CO and an adatom, a finer k-mesh than the energies' moved an energy of adsorption by up to 0.02 eV (1.2%), a wider cell (where the site was the same) by 0.01 eV (1.1%), and more held layers by 0.04 eV (2.9%), where the percentages are of those energies' mean size.", "method": "Plane-wave PAW DFT in our DFT code. rev-vdW-DF2 made the structures and vibrations, from starts that learned potentials proposed, and r²SCAN+rVV10, optB88-vdW and RPBE are single points on those structures. optB88-vdW is close kin to rev-vdW-DF2, so their agreement shows little. RPBE has no dispersion, so it binds large fragments too weakly, to the slab and to each other. A star marks what is adsorbed. Energies are electronic, with no zero-point energy unless they say so. PET-MAD ran with D3 dispersion. The slab is Al56Ni56, with its lowest 56 atoms held, in a cell of 1.64 nm² by 25 Å, with a dipole correction. Its k-mesh is 2×2 shifted for structures and 3×3 for energies, which are extrapolated from a Gaussian smearing of 0.2 eV. Each energy had a search for lower electronic states. rev-vdW-DF2's also tested for a magnet, and the other methods have spin only where it found one. In a bond or a structure the slab's atoms are marked (s) and the layer's (l), and z is from the slab's highest atom under the layer alone. Atoms count as bonded within 1.22 times the sum of their covalent radii plus 0.1 Å, and hollows of different stacking aren't told apart. Wavenumbers are with the slab held still, so by the reduced mass the stretch of a bond to one of its atoms is too low, by up to about half where that atom is much the lighter. The layer is held still too, so the stretch of a heavy atom's bond to one of its light atoms can be several times too low. The layer's copies are spectators, and whatever the equation names is added to them. Every structure has that same count, which stay whole on the slab but are arranged anew, and its energy is taken against the layer alone, as its own search arranged it, which needn't be the lowest way. What is added can squeeze the spectators into the rest of a small cell, which can cost more than on a wide face at this coverage. Only a metal atom that is added, bare or in a complex, may bond to spectators, and not if one of its ligands is their like. Any other bond to one counts as another species, and so as another step. Whether such a layer would form, or last at a process's temperature, isn't tested here. Each reactant and product is at its lowest found, in a cell of its own with the whole layer. But Al(C2H5)3* was sought by landing the free molecule, so a lower form may lie behind a barrier. A path may pass through such a form, and the values still count from the given one.", "the_layer_alone_in_rev-vdW-DF2": {"copies_by_their_bonds": {"N to 1 Al (×2)": 1}}, "search": "The learned potential PET-MAD began 18 scans and 40 guesses with the bonds half made, tried tops in 64 further arrangements of the spectators, and refined the lowest. DFT tried 4 of its lowest paths, and a lower one may exist. Moves between sites, of the spectators too, are taken to be faster than the step.", "known_errors": ["Against 15 barriers of small molecules on Ru, Rh, Ir and NiAl, derived from measurements (three are those of functionals that match molecular beams, one of them RPBE), the mean absolute error was 0.41 eV (46% of the mean size) in rev-vdW-DF2, 0.50 (55%) in r²SCAN+rVV10, 0.35 (39%) in optB88-vdW and 0.16 (18%) in RPBE. On average rev-vdW-DF2 put the 7 from the gas 0.56 eV (77%) too low, the 5 splittings on the surface 0.29 eV (31%) too low and the 3 recombinations 0.28 eV (22%) too high. In rev-vdW-DF2, 29 differences between them of over 0.2 eV (0.87 on average) were 58% off, and 86% had the right sign. So rev-vdW-DF2 missed our pass mark (0.2 eV and 25%, with differences under 50% off and 85% right in sign). RPBE met it. Trends between faces are barely tested. No measured case had a halogen, a precursor or a large ligand, or was on Mo or a silicide.", "In all 26 whole reactions that were checked against tabulated enthalpies (of metal halides, carbonyls and RuO₄), all four methods put the way from the gaseous precursor to the film too far uphill, by a mean 1.6 to 1.9 eV a molecule (47% to 57% of the mean size). Their spread doesn't show this error, and how it's shared among the steps is unknown.", "That check is of clean faces. Among spectators only two values were checked, water's binding among O on Ru and CO's barrier to burning among O on Rh (with 0.44 of a layer, against the measured 0.5), and the mean absolute error was 0.18 eV (20% of the mean size) in rev-vdW-DF2, 0.33 (37%) in r²SCAN+rVV10, 0.18 (21%) in optB88-vdW and 0.27 (30%) in RPBE. These are too few for a pass.", "A lower arrangement may exist. A fragment that is no step's reactant has seldom had such a start.", "Of 161 random states and tops on covered faces, a search twice as long from another seed found one lower by over 0.1 eV for 29 (18%), by 1.12 eV at most, and only a higher one for 25. It found one for 1 of the 2 that had none.", "In 14 random cases with no spin in the narrower cells, VASP's r²SCAN+rVV10 gave the saddles' heights over their two ends within 0.008 eV of this program's on average (1.0% of their mean size), and 0.04 eV at worst."], "outcome": "The top is a saddle that was converged on DFT's forces, with a negative curvature along its mode. DFT relaxations from its two sides gave the structures before and after it. Those could stop at 0.05 eV/Å, so either may be a shelf and no true minimum.", "top_above_the_reactants_eV": {"covered": {"rev-vdW-DF2": 0.3, "r²SCAN+rVV10": 0.28, "optB88-vdW": 0.36, "RPBE": 0.34, "range": "0.08 eV, 25% of their mean size (0.08 eV without RPBE)"}, "clean": {"r²SCAN+rVV10": 0.19, "optB88-vdW": 0.27, "RPBE": 0.26}}, "top_above_the_free_molecule_eV": {"covered": {"rev-vdW-DF2": -1.02, "r²SCAN+rVV10": -1.19, "optB88-vdW": -1.07, "RPBE": 0.57, "range": "1.76 eV, 183% of their mean size (0.17 eV without RPBE)", "signs": "differ, but only by RPBE's"}, "clean": {"r²SCAN+rVV10": -1.18, "RPBE": 0.42}}, "rise_of_the_top_from_the_clean_face_eV": {"r²SCAN+rVV10": 0.0, "optB88-vdW": -0.09, "RPBE": 0.15, "signs": "differ, but only by RPBE's"}, "entrance": "PET-MAD pressed the molecule through the layer onto the slab and lifted it off in several ways, and DFT relaxed only the highest point of the lowest one or two, with the height of its centre held and springs that keep its bonds from stretching far, which can raise it. A point whose layer then moved by over 0.8 Å is passed over, so the easiest way in may be lower. It lay 6.0 Å from the slab, and at -0.13 eV against the free molecule in rev-vdW-DF2. So no clear barrier over the gas was seen, but the potential may hide one further in. The layer moved by up to 0.5 Å in that relaxation, so a point further in may lie higher.", "rates": {"about": "By transition-state theory, at kT/h over the highest in free energy of the top and the two sides, with no tunnelling, diffusion or count of equivalent paths. Where two fragments meet, a constant is per site, and is to be multiplied by both coverages. The adsorbate's atoms vibrate harmonically on a rigid slab, with imaginary modes and those under 50 cm⁻¹ raised to that, which understates the entropy of what is loosely bound. They leave out the layer's own vibrations and the entropy of its arrangements. The products apart have no energy here, so no rise to them is counted.", "°C": [200, 300, 400], "forward": {"rev-vdW-DF2_zero_point_change_to_the_top_eV": -0.01, "rev-vdW-DF2_prefactor_over_the_top_at_300_°C_per_s": "4.5e+12", "log10_rate_constant_per_s": {"rev-vdW-DF2": [9.6, 10.1, 10.5], "r²SCAN+rVV10": [9.8, 10.3, 10.7], "optB88-vdW": [8.9, 9.6, 10.1], "RPBE": [9.2, 9.8, 10.2], "range": [0.9, 0.7, 0.6], "range_without_RPBE": [0.9, 0.7, 0.6]}}, "from_the_gas": {"about": "Of an ideal gas that is trapped at every collision, and then either leaves or takes this step, on 15 sites a nm². It assumes a free way to where the path begins, which may be a ready hole in the layer, so the real chance may be orders of magnitude lower.", "collisions_per_site_and_s_at_10_Pa": [7600.0, 6900.0, 6300.0], "log10_chance_per_collision_if_the_way_in_is_free": {"rev-vdW-DF2": [0.0, 0.0, 0.0], "r²SCAN+rVV10": [0.0, 0.0, 0.0], "optB88-vdW": [0.0, 0.0, 0.0], "RPBE": [-12.7, -11.5, -10.6], "range": [12.7, 11.5, 10.6], "range_without_RPBE": [0.0, 0.0, 0.0]}}}, "in_rev-vdW-DF2": {"apart": {"Al(C2H5)3*": "Al to 2 Al and 2 Ni; C to 1 Al"}, "along_the_path": {"before": {"eV_against_the_top_on_the_structures_mesh": -0.02, "parting_Al1–C16_Å": 2.44, "bonded": "Al to 2 Al and 2 Ni; C to 1 Ni"}, "top": {"eV_against_the_top_on_the_structures_mesh": 0.0, "parting_Al1–C16_Å": 2.74, "bonded": "Al to 2 Al and 2 Ni; C to 1 Ni"}, "after": {"eV_against_the_top_on_the_structures_mesh": -0.03, "parting_Al1–C16_Å": 3.21, "bonded": "Al to 1 Al and 2 Ni; C to 1 Al and 1 Ni"}}, "at_the_top": {"bonds_to_the_slab_Å": {"Al1–Ni(s)": [2.44, 2.66], "Al1–Al(s)": [2.92, 3.08], "C16–Ni(s)": [2.1]}, "own_bonds_Å": {"Al1–C2": 2.02, "C2–C5": 1.53, "Al1–C9": 2.02, "C9–C12": 1.53, "C16–C19": 1.53}, "bader_charge_e": 0.06, "bader_charges_e": {"Al1": 1.96, "C2": -0.62, "C5": 0.03, "C9": -0.64, "C12": 0.04, "C16": -0.3, "C19": 0.02}, "work_function_eV": {"the_layer_alone": 3.99, "with_it": 3.94}, "wavenumbers_cm-1": "73i 40 62 67 74 85 87 118 131 139 158 183 210 218 248 269 282 286 360 496 545 565 585 639 885 899 907 929 937 950 971 988 990 1154 1161 1186 1199 1210 1217 1346 1355 1357 1383 1393 1401 1413 1425 1429 1444 1446 1450 2756 2823 2870 2875 2883 2896 2902 2920 2922 2924 2946 2948 2964 2978 3002", "to_the_nearest_spectators_Å": ["H22–H(l) 2.50"], "structure_Å": "Al1 0.00 0.00 1.87; C2 -0.46 1.57 3.04; H3 -1.23 2.23 2.59; H4 -0.92 1.16 3.96; C5 0.77 2.40 3.43; H6 0.52 3.22 4.13; H7 1.54 1.78 3.93; H8 1.26 2.86 2.56; C9 0.98 -1.38 2.98; H10 1.87 -1.73 2.44; H11 1.37 -0.75 3.81; C12 0.24 -2.59 3.57; H13 0.89 -3.18 4.24; H14 -0.64 -2.29 4.15; H15 -0.10 -3.27 2.77; C16 -2.61 -0.84 1.90; H17 -3.45 -0.10 1.95; H18 -1.95 -0.35 2.64; C19 -3.11 -2.14 2.53; H20 -3.97 -2.56 1.97; H21 -3.43 -1.98 3.57; H22 -2.33 -2.92 2.54; Al(s) 0.75 -1.88 -0.24; Al(s) -1.61 1.53 -0.26; Ni(s) -1.66 -0.96 0.03; Ni(s) 0.74 0.63 -0.37; H(l) -2.38 -5.28 3.39"}}, "notes": ["Some of the clean face's values are from a cell of another width.", "In RPBE the reactant lies above the free molecule at this structure, so barriers and rates from that state mean little there."], "run_times": ["a search for a fragment's layers with the learned potential PET-MAD (274 atoms): 4,321 s on 16 vCPUs (AMD EPYC).", "anneals by molecular dynamics, and relaxations with a learned potential, and not DFT (139 atoms): 133 s on one shared H100.", "relaxations with a learned potential, and not DFT (139 atoms): 2 s on one shared H100.", "rev-vdW-DF2 relaxation of a slab in our DFT code, 5 runs (139 atoms): 253 to 486 s each on 16 vCPUs (AMD EPYC).", "rev-vdW-DF2 single point on a slab in our DFT code, with a search for lower electronic states, 4 runs (139 to 161 atoms): 71 to 593 s each on 16 vCPUs (AMD EPYC, Intel Xeon).", "a search for a fragment's poses with the learned potential PET-MAD (134 atoms): 1,502 s on 16 vCPUs (AMD EPYC).", "a search for a step's saddles with the learned potential PET-MAD, 2 runs (134 to 161 atoms): 1,001 to 2,903 s each on 16 vCPUs (AMD EPYC, Intel Xeon).", "a search for a fragment's poses among spectators with the learned potential PET-MAD (161 atoms): 3,186 s on 16 vCPUs (Intel Xeon).", "rev-vdW-DF2 search for a saddle and its ends in our DFT code, with the learned potential PET-MAD choosing the steps (161 atoms): 1,970 s on 16 vCPUs (AMD EPYC).", "r²SCAN+rVV10 single point on a slab in our DFT code, with a search for lower electronic states, 2 runs (139 to 161 atoms): 402 to 424 s each on 16 vCPUs (AMD EPYC, Intel Xeon).", "optB88-vdW single point on a slab in our DFT code, with a search for lower electronic states, 2 runs (139 to 161 atoms): 91 to 134 s each on 16 vCPUs (AMD EPYC, Intel Xeon).", "RPBE single point on a slab in our DFT code, with a search for lower electronic states, 2 runs (139 to 161 atoms): 128 to 145 s each on 16 vCPUs (AMD EPYC, Intel Xeon).", "rev-vdW-DF2 force constants of an adsorbate by finite differences in our DFT code, 4 runs (161 atoms): 818 to 2,869 s each on 16 vCPUs (AMD EPYC, Intel Xeon)."]}